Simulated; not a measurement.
{"formula": "Ti3Mn2Rh", "space_group": "P4/mmm", "property": "optical response and colour of a metal", "method": {"name": "r²SCAN", "program": "dft", "known_error": "In our tests on 21 metals, its reflectance near 633 nm missed the measured one by 4 percentage points in the median, but by 19 to 28 in copper, TiN and AuAl₂, and in an earlier test by 38 in VN."}, "notes": ["The spectrum is that of independent particles, without local fields or spin–orbit coupling. The free electrons' damping isn't calculated, but taken as 0.1 eV. The transitions between bands are smeared by 0.1 eV, and their lifetimes, which would smooth peaks and dips, are left out.", "A reflectance is a flat surface's at normal incidence, and the colour is that of its mirror reflection in daylight. They and ε are means over polarisations. The film is free-standing and has that mean ε, and the sunlight is AM1.5G. The sphere is far smaller than the wavelength, and a value for a range is a mean over photon energy. The dip is the lowest clear local minimum from 390 to 750 nm, and its place is only rough.", "These are the figures of the magnetic order that is given, and can change much with that order. The plasma energy and colour can be far off if the moments are false.", "The lowest plasmon is taken as the first energy at which ε₁ rises through zero with an ε₂ under 2, or under 5 if that zero is sharp. The strongest peak of energy loss can lie far higher. Over 8 eV ε₁ often grazes zero, so the plasmon can be many eV wide, and another zero could have counted. Its energy hasn't been tested against measurement.", "The remaining notes are on the crystal's structure and ground state.", "r²SCAN can give a metal moments that are too large, or that the real one lacks, and can choose the wrong order."], "structure": {"cell": {"a": 3.006, "c": 9.074}, "sites": [["Ti", "1a", 0, 0, 0], ["Ti", "2g", 0, 0, 0.3214], ["Mn", "2h", 0.5, 0.5, 0.166], ["Rh", "1d", 0.5, 0.5, 0.5]], "relaxed_in": "r²SCAN", "starting_structure": "a calculated one from the Open Quantum Materials Database"}, "values": {"unscreened_plasma_energy_of_free_electrons_eV": 3.94, "least_unscreened_plasma_energy_over_polarisations_eV": 3.28, "polarisation_of_plasmon_and_onset": "across c", "lowest_plasmon_eV": 10.26, "interband_onset_eV": null, "reflectance_percent": {"450 nm": 53, "550 nm": 54, "633 nm": 55, "650 nm": 55}, "permittivity_at_633_nm": {"ε1": 5.2, "ε2": 26}, "dip_in_reflectance": {"wavelength_nm": 490, "reflectance_percent": 51}, "interband_ε2": {"0.5 eV": 59, "0.75 eV": 44, "1 eV": 36, "1.25 eV": 34, "1.5 eV": 32, "2 eV": 25, "3 eV": 26, "5 eV": 12}, "colour_CIELAB": {"L*": 78, "a*": 2, "b*": 1, "C*": 2}, "sunlight_absorbed_by_an_opaque_piece_percent": 42, "daylight_through_a_10_nm_film_percent": 18, "width_of_hyperbolic_range_eV": 0.0, "absorption_of_a_small_sphere_in_water_um2_per_um3": {"400 to 700 nm": 9.3, "700 to 1350 nm": 4.0}, "mean_interband_ε2_from_800_to_2500_nm": 39}, "ground_state": {"method": "r²SCAN", "program": "dft", "energy_above_hull_meV_per_atom": 11, "magnetic_order": "ferrimagnetic"}, "notes_on_the_results": {"notes": ["The free electrons' plasma energy is 3.94 eV (4.2 across c and 3.3 along c). The plasmon is given for light polarised across c, where the crystal conducts best. That polarisation's ε₁ first rises through zero at 0.93 eV, but with an ε₂ of 42 that is too damped to count as a plasmon. The lowest zero that is sharp, or has little loss, is the plasmon at 10.26 eV.", "For light polarised across c, the ε₂ of the transitions between bands is already over 1 at 0.3 eV, the lowest energy that is looked at, so no onset is given. A clear window, in which it stays under 1 just above the plasmon, is looked for only where the plasmon lies under 5 eV.", "At 633 nm, depending on the polarisation, it reflects 56% across c and 54% along c, a contrast of 2 points.", "The absorption of a small sphere of it in water has no strong, clear peak between 0.5 and 5 eV, but rises to 32 μm² per μm³ by 5 eV. The sphere's plasmon needs ε₁ near −3.5 and a small ε₂.", "From 3.23 eV to 3.40 eV, ε₁ is negative for one polarisation and positive for another, and that is the widest of several such stretches. But to count as hyperbolic it has to be larger in size than ε₂ in both, and no such range is 0.05 eV wide. Within that stretch it comes nearest at 3.27 eV, where ε is 0.80 + 25i across c and −1.0 + 26i along c."]}, "run_times": {"this_property": ["r²SCAN single point with independent-particle optics (6 atoms, 1,024 k-points, 57 empty bands, spin-polarised): 25 min on 4 vCPUs (AMD EPYC)."]}}